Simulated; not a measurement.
{"material": "amorphous Ge₂₂Te₆₃Se₁₅", "family": "infrared chalcogenide glasses", "design": {"base": "Te", "second": "Ge", "second_percent": 22, "third": "Se", "third_percent": 15, "fourth": null, "fourth_percent": 0}, "nominal_atomic_percent": {"Ge": 22.0, "Se": 15.0, "Te": 63.0}, "method": "One cell of this glass, which learned potentials quenched from the melt and DFT then relaxed. One cell's values scatter about the glass's. The melts were cooled under a load, which was chosen to bring six trial glasses near their measured densities. So fast a quench leaves more disorder than a real glass has, and the composition may really crystallise or unmix. VASP then calculated the cells in r²SCAN+rVV10 at one k-point, without spin. A cell counts as relaxed if no force is over 0.15 eV/Å. A learned potential proposes how the ions follow a strain or a field, and directions in which it slides are pinned. That can leave one cell's modulus a fifth too high. The moduli are Voigt's averages, an upper bound. Neighbours are counted within 0.4 Å of the sum of their covalent radii but not across four-membered rings, and their means are over the atoms. The mean bond length averages each kind of bond's median. The formation energy is from the elements' crystals and molecules, whose runs had their own cutoff and k-meshes, with no correction. The electrons' responses are plain r²SCAN's. The spectrum is of independent electrons on a finer mesh, with the empty bands raised by HSE06's shift. Tauc's line is fitted where α is 100,000 to 400,000 per cm. The index is at 1550 nm, from that spectrum alone. The index leaves out the defects' absorption, below the Tauc gap or under 0.25 eV in r²SCAN. A nearly gapless cell's index can be a fifth from the others'.", "check_against_measurements": {"summary": "Against measurements on chalcogenide films and glasses, this method's mean error, and its root-mean-square error in a change, were: density 3% low and 4% (32 cases, and 1 with no value); Young's modulus 14% low and 20% (32 cases); index 7% high and 11% (18 cases); dielectric constant κ 4% high and 24% (8 cases, and 2 with no value); Tauc gap 22% low and 29% (27 cases). Over amorphous materials of all sorts, they were 1% high and 2% for 50 bond lengths, and 1% high and 13% for 53 coordination numbers. Between like materials the Tauc gap did no better than predicting no change. There were too few cases to judge dielectric constant κ. No formation energy or thermal conductivity was compared.", "properties": {"density": {"bar": "met", "least_change_taken_as_resolved": "10%"}, "Young's modulus": {"bar": "missed, with an error in a change of 20%, against a bar of 13% and 44% for predicting no change", "least_change_taken_as_resolved": "22%"}, "refractive index": {"bar": "missed, with an error in a change of 11%, against a bar of 3.5% and 22% for predicting no change", "least_change_taken_as_resolved": "13%"}, "mean bond length": {"bar": "missed, with an error in a change of 2.7% among films, against a bar of 2% and 22% for predicting no change", "least_change_taken_as_resolved": "4%"}, "mean coordination number": {"bar": "missed, with an error in a change of 13% (15% among films), against a bar of 10% and 69% for predicting no change", "least_change_taken_as_resolved": "17%"}}, "failed": {"Tauc gap, between like materials": "an error in a change of 29%, against a bar of 9% and 24% for predicting no change"}}, "atoms_in_the_cell": {"Ge": 22, "Se": 15, "Te": 63}, "density_g_per_cm3": 5.232, "youngs_modulus_gpa": 18.642, "mean_coordination": 2.56, "mean_bond_length_angstrom": 2.646, "formation_energy_ev_per_atom": 0.022, "static_dielectric_constant": 30.239, "refractive_index": 4.25, "tauc_gap_ev": 0.756, "bulk_modulus_gpa": 15.189, "shear_modulus_gpa": 7.195, "electronic_dielectric_constant": 14.68, "hse06_gap_between_levels_at_gamma_ev": 0.84, "failures": [], "structure_from_the_learned_potential": {"cubic_cell_side_angstrom": 15.066, "positions_angstrom": {"Ge": [[12.784, 7.431, 3.202], [3.417, 7.727, 14.781], [1.59, 8.703, 3.584], [12.135, 12.834, 14.858], [3.178, 7.148, 11.259], [11.856, 11.629, 4.472], [9.814, 11.54, 11.915], [10.867, 8.44, 6.236], [5.623, 13.764, 0.406], [13.173, 9.363, 0.123], [8.582, 14.04, 6.237], [5.558, 9.343, 4.338], [4.651, 2.061, 0.915], [10.26, 6.032, 9.268], [1.829, 9.758, 8.874], [0.05, 12.055, 7.334], [6.643, 10.371, 13.129], [10.705, 0.944, 4.174], [11.867, 1.25, 0.452], [1.953, 2.553, 2.097], [0.127, 4.778, 4.233], [12.947, 3.381, 9.412]], "Se": [[0.201, 4.112, 1.931], [12.696, 7.162, 7.074], [2.392, 7.462, 9.016], [0.429, 9.741, 6.964], [12.768, 7.121, 0.835], [8.328, 12.025, 13.734], [4.001, 3.759, 2.454], [2.082, 8.537, 12.788], [2.466, 1.458, 0.065], [14.199, 9.163, 3.916], [1.263, 7.813, 1.197], [11.508, 10.854, 0.939], [12.922, 5.386, 4.417], [10.49, 14.351, 0.569], [1.415, 0.907, 3.737]], "Te": [[6.348, 2.655, 14.123], [13.259, 0.789, 9.694], [5.438, 15.058, 7.814], [4.548, 8.596, 6.65], [0.324, 12.096, 3.261], [2.636, 13.763, 3.107], [0.755, 10.954, 10.944], [3.321, 12.978, 14.47], [10.947, 10.95, 6.905], [7.921, 5.308, 5.947], [13.948, 13.375, 5.361], [7.937, 10.299, 4.869], [10.834, 3.815, 7.928], [8.438, 12.069, 9.799], [15.022, 4.799, 8.675], [4.021, 11.039, 8.107], [5.52, 0.191, 2.509], [7.217, 15.004, 13.784], [10.29, 14.106, 8.225], [6.62, 12.347, 6.397], [8.693, 2.534, 3.522], [2.93, 2.385, 6.295], [6.126, 14.927, 10.547], [12.849, 1.44, 2.867], [0.151, 2.93, 6.154], [5.136, 5.55, 5.728], [14.634, 6.133, 11.238], [2.968, 5.054, 14.377], [10.347, 8.099, 3.714], [4.129, 10.837, 2.661], [11.873, 13.054, 12.253], [1.881, 14.837, 11.421], [0.864, 0.681, 8.969], [9.745, 13.565, 3.924], [2.361, 13.307, 7.566], [4.517, 11.679, 12.362], [6.943, 9.299, 10.725], [14.532, 13.761, 0.305], [6.942, 8.79, 0.119], [5.761, 6.733, 11.38], [1.848, 6.48, 5.109], [13.716, 12.102, 9.531], [10.333, 3.182, 14.688], [13.052, 9.186, 12.626], [7.009, 5.978, 14.627], [8.259, 3.166, 11.084], [6.646, 11.679, 1.597], [9.046, 5.766, 11.585], [8.672, 7.482, 7.604], [2.063, 4.761, 11.798], [12.556, 4.09, 11.874], [5.124, 7.154, 2.986], [12.029, 7.972, 9.421], [10.56, 1.778, 11.804], [13.804, 0.906, 13.788], [7.436, 1.341, 6.349], [4.037, 1.425, 11.55], [10.336, 8.952, 12.334], [10.345, 4.355, 2.168], [11.74, 1.005, 6.563], [7.617, 5.835, 2.242], [0.608, 10.215, 0.425], [4.102, 4.106, 8.053]]}}, "structure_relaxed_by_dft": {"cubic_cell_side_angstrom": 15.088, "positions_angstrom": {"Ge": [[12.806, 7.435, 3.294], [3.552, 7.683, 14.671], [1.703, 8.619, 3.471], [12.332, 12.945, 14.97], [3.179, 7.102, 11.209], [11.727, 11.678, 4.444], [10.101, 11.392, 12.164], [10.866, 8.668, 6.411], [5.65, 13.788, 0.409], [13.375, 9.397, 0.326], [8.298, 14.307, 6.067], [5.589, 9.367, 4.375], [4.58, 2.073, 0.865], [10.218, 6.114, 9.278], [1.759, 9.654, 8.794], [15.07, 11.937, 7.208], [6.801, 10.454, 13.222], [10.539, 1.085, 4.195], [11.855, 1.351, 0.485], [1.856, 2.509, 2.089], [0.063, 4.748, 4.254], [12.871, 3.343, 9.471]], "Se": [[0.084, 4.072, 1.94], [12.738, 7.465, 7.238], [2.307, 7.351, 8.979], [0.605, 9.68, 6.712], [12.63, 7.156, 0.935], [8.508, 12.111, 13.819], [3.904, 3.741, 2.437], [2.129, 8.512, 12.746], [2.393, 1.438, 0.042], [14.311, 9.16, 3.814], [1.356, 7.798, 1.068], [11.719, 10.972, 1.045], [12.901, 5.419, 4.562], [10.568, 14.423, 0.524], [1.341, 0.847, 3.707]], "Te": [[6.238, 2.651, 14.04], [13.137, 0.717, 9.704], [5.29, 14.906, 7.921], [4.619, 8.538, 6.676], [0.394, 12.031, 3.156], [2.721, 13.747, 3.131], [0.599, 10.97, 10.721], [3.356, 12.897, 14.529], [10.844, 11.243, 6.967], [8.166, 5.378, 5.739], [13.934, 13.313, 5.238], [7.897, 10.437, 4.856], [10.812, 3.933, 7.914], [8.788, 11.735, 9.974], [14.981, 4.753, 8.749], [4.012, 10.924, 8.218], [5.504, 0.25, 2.477], [7.275, 15.078, 13.835], [9.975, 14.537, 8.073], [6.502, 12.516, 6.591], [8.529, 2.695, 3.748], [2.928, 2.378, 6.251], [6.134, 14.85, 10.595], [12.73, 1.594, 2.948], [0.131, 2.911, 6.166], [5.377, 5.536, 5.603], [14.584, 6.039, 11.306], [2.944, 4.996, 14.365], [10.456, 8.35, 3.854], [4.213, 10.894, 2.653], [12.213, 12.898, 12.347], [1.806, 14.705, 11.474], [0.786, 0.488, 8.993], [9.637, 13.692, 3.865], [2.272, 13.242, 7.674], [4.646, 11.66, 12.424], [7.205, 9.441, 10.794], [14.647, 13.985, 0.51], [7.106, 8.884, 0.202], [5.694, 6.647, 11.327], [1.898, 6.368, 4.993], [13.406, 11.553, 9.193], [10.212, 3.218, 14.781], [13.242, 9.108, 12.829], [6.956, 6.147, 14.552], [8.215, 3.093, 10.997], [6.766, 11.814, 1.798], [8.985, 5.671, 11.552], [8.672, 7.591, 7.637], [1.999, 4.705, 11.819], [12.416, 3.948, 11.97], [5.233, 7.185, 2.997], [12.001, 8.029, 9.635], [10.544, 1.68, 11.733], [13.885, 1.051, 13.955], [7.029, 1.513, 5.972], [3.996, 1.245, 11.635], [10.533, 8.802, 12.717], [10.599, 4.74, 1.953], [11.726, 1.0, 6.527], [7.911, 5.959, 2.089], [0.83, 10.269, 0.444], [4.262, 3.98, 7.998]]}}, "run_times": ["melt and quench on a learned NEP in LAMMPS, and an anneal on PET-MAD-S 1.6, 6 runs (100 atoms): 629 to 1,076 s each on 4 vCPUs (AMD EPYC, Intel Xeon).", "r²SCAN+rVV10 relaxation in VASP, 6 runs (100 atoms): 776 to 4,186 s each on 16 vCPUs (AMD EPYC, Intel Xeon).", "r²SCAN response to a field in VASP, 3 runs (100 atoms): 2,755 to 3,940 s each on 16 vCPUs (AMD EPYC).", "r²SCAN+rVV10 force constants in VASP, 3 runs (100 atoms): 751 to 841 s each on 16 vCPUs (AMD EPYC).", "r²SCAN+rVV10 elastic constants in VASP, 6 runs (100 atoms): 1,224 to 1,785 s each on 16 vCPUs (AMD EPYC).", "HSE06 levels in VASP, 4 runs (100 atoms): 181 to 327 s each on 16 vCPUs (AMD EPYC).", "r²SCAN optical spectrum in VASP, 4 runs (100 atoms): 449 to 1,029 s each on 16 vCPUs (AMD EPYC, Intel Xeon).", "r²SCAN response to a field in VASP, with no result: 4,227 s on 16 vCPUs (Intel Xeon)."]}